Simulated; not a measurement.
{"formula": "Ba2HgS5", "space_group": "Pnma", "property": "relaxed structure and ground state", "method": {"name": "r²SCAN", "program": "dft", "spin_orbit_shift_from": {"band gap": "r²SCAN+SOC", "formation energy": "r²SCAN+SOC"}, "in_general": "The crystal is relaxed with density functional theory in a plane-wave PAW code, using r²SCAN, a meta-GGA functional, with spin. DFT starts from a learned potential's guess (PET-MAD or PET-OMat) where that lies near the starting structure, and from the starting structure too where the guess goes far. A few collinear magnetic orders are tried wherever a moment survives, and the relaxation keeps the starting symmetry unless such an order lowers it. All this is at 0 K, for perfectly ordered crystals, without zero-point energy, spin–orbit coupling, a Hubbard U or long-range dispersion forces."}, "structure": {"cell": {"a": 12.243, "b": 8.72, "c": 8.424}, "sites": [["Ba", "8d", 0.1886, 0.0062, 0.1431], ["Hg", "4c", 0.4914, 0.25, 0.9867], ["S", "4c", 0.1766, 0.25, 0.4435], ["S", "4c", 0.3065, 0.25, 0.9098], ["S", "4c", 0.4725, 0.25, 0.4306], ["S", "8d", 0.0678, 0.5525, 0.8053]], "relaxed_in": "r²SCAN", "starting_structure": "a measured one from the Crystallography Open Database", "before_relaxation": {"space_group": "Pnma", "cell": {"a": 12.19, "b": 8.677, "c": 8.371}, "sites": [["Ba", "8d", 0.1895, 0.0067, 0.1435], ["Hg", "4c", 0.491, 0.25, 0.9878], ["S", "4c", 0.177, 0.25, 0.4436], ["S", "4c", 0.3062, 0.25, 0.9091], ["S", "4c", 0.4736, 0.25, 0.4327], ["S", "8d", 0.0674, 0.5513, 0.8046]]}}, "values": {"volume_Å3_per_atom": 28.1, "density_g_per_cm3": 4.69, "formation_energy_eV_per_atom": -1.362, "cohesive_energy_eV_per_atom": 3.78, "band_gap_eV": 1.94, "least_direct_gap_eV": 1.94, "formation_energy_with_spin_orbit_eV_per_atom": -1.366, "band_gap_with_spin_orbit_eV": 1.93, "magnetic_order": "none"}, "measured": ["Measured at an unlisted temperature: a = 12.190 Å, b = 8.677 Å and c = 8.371 Å (Islam et al., Inorganic Chemistry, 2014; COD 4338118). The relaxed volume is 1.6% larger. In the measured cell, the relaxed fractional coordinates put every atom within 0.03 Å of its measured place."], "notes_on_the_results": {"notes": ["Relaxed Ba₂HgS₅: space group Pnma, 32 atoms in the primitive cell, 28.10 Å³ per atom, 4.69 g/cm³", "Neighbours: Ba has 9 S at 3.17 to 3.48 Å. Hg has 2 S at 2.34 and 2.35 Å (179° apart) [2 more S at 3.27 Å]. S1 has 1 Hg at 2.34 Å and 4 Ba (2 at 3.25 and 2 at 3.31 Å). S2 has 1 Hg at 2.35 Å and 4 Ba (2 at 3.17 and 2 at 3.24 Å). S3 has 2 S at 2.08 Å (112° apart) and 4 Ba (2 at 3.45 and 2 at 3.48 Å). S4 has 1 S at 2.08 Å and 3 Ba (1 at 3.20, 1 at 3.25 and 1 at 3.30 Å).", "Formation energy: −1.362 eV per atom, from bcc Ba (space group Im-3m), solid Hg (space group R-3m) and orthorhombic S₈ (space group Fddd).", "Magnetism: no moments survive from a start with parallel spins.", "Band gap (r²SCAN): 1.94 eV, direct, at a point near k = (0, 0, 0.42). Here k is in the reciprocal axes of the conventional cell.", "Band gap in r²SCAN, with spin–orbit coupling: 1.93 eV, against 1.94 eV without it. With it the gap is direct, or nearly so.", "In r²SCAN the coupling lowers the formation energy by 0.004 eV per atom, to −1.366."]}, "run_times": {"this_calculation": ["The learned potential PET-MAD, first guess at the structure, which DFT may not use (32 atoms): 11 s on 4 vCPUs (AMD EPYC).", "r²SCAN single point, 2 runs (32 atoms): 11 s (54 k-points) and 15 s (18 k-points, spin-polarised) on 16 vCPUs (AMD EPYC).", "r²SCAN single point (32 atoms, 8 k-points): 24 s on 4 vCPUs (Intel Xeon).", "r²SCAN relaxation (32 atoms, 18 k-points, 6 steps): 34 s on 16 vCPUs (Intel Xeon).", "r²SCAN single point with band energies, 3 runs (32 atoms, 18 k-points): from 9 s (bands at 4 k-points) to 33 s (bands at 48 k-points) on 16 vCPUs, summing to 51 s.", "r²SCAN+SOC single point with band energies (32 atoms, 8 k-points, bands at 12 k-points): 37 s on 16 vCPUs (Intel Xeon).", "Together these used 42 vCPU-minutes."]}}